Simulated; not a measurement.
{"formula": "KVHBP2O9", "space_group": "P-1", "property": "magnetic ground state among collinear orders", "method": {"name": "r²SCAN+U (U = 1 eV on V)", "program": "dft", "known_error": "On oxides and halides with a U in our tests, it told rightly whether a magnet has a net moment or is an antiferromagnet in 158 of 184, missed measured ordered moments by 0.3 μB on average, and gave an order to 10 of 11 that really have none. Its competing phases and elements may have used any of our builds. Put on one zero, their energies agreed within 0.13 meV per atom in nine of ten, but about one magnetic run in fifty ended in another state."}, "notes": ["The moments are spins alone, and a site's is that within a sphere whose radius is about 0.4 of its atom's shortest bond.", "In our tests on oxides, the gap in r²SCAN with a U missed measured ones by 0.5 eV on average, and was about as often too wide as too narrow."], "caution": "Some of these results are doubtful; see the notes after them.", "values": {"magnetic_order": "ferromagnetic", "kind_of_order_is_decided_in_this_method": false, "net_moment_μB_per_formula_unit": 2.0, "magnetisation_T": 0.14, "site_moments_μB": {"V": 1.55}, "list_of_orders": [{"order": "spins opposed in none of the V–V pairs at 5.02 Å, none at 5.18 Å, all at 6.21 Å and all at 6.25 Å", "energy_meV_per_magnetic_atom": 0.0}, {"order": "spins opposed in none of the V–V pairs at 5.02 Å, none at 5.18 Å, none at 6.21 Å and all at 6.25 Å", "energy_meV_per_magnetic_atom": 0.0}, {"order": "parallel spins", "energy_meV_per_magnetic_atom": 0}, {"order": "spins opposed in none of the V–V pairs at 5.02 Å, none at 5.18 Å, all at 6.21 Å and none at 6.25 Å", "energy_meV_per_magnetic_atom": 0.0}, {"order": "spins opposed in all of the V–V pairs at 5.02 Å, none at 5.18 Å, none at 6.21 Å and all at 6.25 Å", "energy_meV_per_magnetic_atom": 0.6}]}, "structure": {"cell": {"a": 5.177, "b": 8.057, "c": 8.396, "alpha": 87.08, "beta": 80.22, "gamma": 86.29}, "sites": [["K", "2i", 0.2205, 0.3246, 0.1098], ["V", "2i", 0.2344, 0.8025, 0.1925], ["H", "2i", 0.0302, 0.8376, 0.4939], ["B", "2i", 0.3761, 0.7365, 0.5533], ["P", "2i", 0.2836, 0.937, 0.8143], ["P", "2i", 0.3012, 0.4204, 0.6977], ["O", "2i", 0.0097, 0.9965, 0.7811], ["O", "2i", 0.0531, 0.3562, 0.7968], ["O", "2i", 0.2074, 0.8103, 0.4413], ["O", "2i", 0.2288, 0.6046, 0.6521], ["O", "2i", 0.2586, 0.8013, 0.9497], ["O", "2i", 0.3745, 0.3254, 0.5383], ["O", "2i", 0.4395, 0.0794, 0.8506], ["O", "2i", 0.445, 0.857, 0.6598], ["O", "2i", 0.4713, 0.5905, 0.2071]], "relaxed_in": "r²SCAN+U (U = 1 eV on V)", "starting_structure": "a measured one from the Crystallography Open Database"}, "ground_state": {"method": "r²SCAN+U", "program": "dft", "energy_above_hull_meV_per_atom": 0}, "notes_on_the_results": {"notes": ["By their coarse meshes of k-points, the list's energies can be several meV off.", "The lowest orders that were compared lie within 1 meV per magnetic atom of each other, so in this method the crystal would order only below about 10 K, if at all, unless other pairs of spins couple more strongly.", "The magnetic order is undecided, since the lowest states are too close to rank with confidence. One of them has opposed spins and no net moment, and the values are for another.", "This is the lowest state found from 17 collinear starts. The list's distances and energies, per V, are from rougher runs with fewer k-points, on the structure relaxed from parallel spins. With the full k-points, and relaxed only where that promised a gain, the best other state lies within 0.1 meV per V of it. In the rougher runs, an opposed order at +0.6 meV per V has a gap in r²SCAN+U that is 0.26 eV wider than parallel spins'. The list leaves out further states, from +0.6 up.", "The electrons with a U may settle in several states, and this is the lowest that a search found in this cell."]}}